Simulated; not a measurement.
{"formula": "Ca4Al6WO16", "space_group": "I-4", "property": "barrier to an ion's migration", "of": {"ion": "Ca", "charge": 2, "mechanism": "vacancy", "path": "the easiest"}, "method": {"name": "a search for hops in the learned potential PET-MAD, which gave no path to be calculated in r²SCAN", "program": "UPET 0.3.1 and ASE 3.30", "known_error": "For doubly charged ions in crystals without moments we have compared only four barriers with measurements, which plain r²SCAN missed by 0.1 to 0.3 eV, three of them too low."}, "notes": ["Within one search, any second potential only recalculates the energies, with no atom moved, and its figures aren't given here.", "The values leave out spin–orbit coupling.", "The remaining notes are on the crystal's structure and ground state.", "In a wide-gap oxide of Ti, V, Nb, Ta, Mo or W, the gap in r²SCAN is typically 0 to 15% below the measured edge of absorption, by our tests."], "caution": "Some of these results are doubtful; see the notes after them.", "structure": {"cell": {"a": 9.249, "c": 9.456}, "sites": [["Ca", "8g", 0.2137, 0.2494, 0.0164], ["Al", "2a", 0, 0, 0], ["Al", "2b", 0, 0, 0.5], ["Al", "8g", 0.0158, 0.2476, 0.7437], ["W", "2c", 0, 0.5, 0.25], ["O", "8g", 0.0153, 0.8434, 0.9024], ["O", "8g", 0.0209, 0.3448, 0.1412], ["O", "8g", 0.0688, 0.1496, 0.5942], ["O", "8g", 0.1484, 0.667, 0.7081]], "relaxed_in": "r²SCAN", "starting_structure": "a calculated one from the Alexandria database"}, "values": {"barrier_eV": null}, "ground_state": {"method": "r²SCAN", "program": "dft", "energy_above_hull_meV_per_atom": 35, "magnetic_order": "none"}, "notes_on_the_results": {"notes": ["No barrier is given, since in the learned potential PET-MAD the atoms round the vacancy rearrange too far for it to be followed from site to site, which can be a sign that the crystal itself is unstable. That rests on structures that the potential relaxed and DFT didn't."]}, "run_times": {"this_property": ["The learned potential PET-MAD, relaxations and nudged elastic bands for a vacancy's hops, unfinished (53 atoms): 15 min on 16 vCPUs (Intel Xeon)."]}}